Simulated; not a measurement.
{"property": "adsorption energy", "adsorbate": "PF3", "adsorbate_name": "phosphorus trifluoride", "adsorbate_formula": "F3P", "surface": "α-cristobalite SiO₂(101) with 4.9 single silanols per nm²", "series": ["Adsorption of compounds of P on α-cristobalite SiO₂(101) with 4.9 single silanols per nm², changing the ligands", "Adsorption of the compounds MF3 on α-cristobalite SiO₂(101) with 4.9 single silanols per nm², changing the central atom M", "Adsorption of PF3 on the metals, nitrides and oxides that meet in selective deposition, changing the surface"], "definition": "The energy of the slab with one adsorbate, less those of the relaxed clean slab and the free adsorbate, so that a negative one means binding. It has no zero-point, thermal or spin–orbit term.", "method": "Plane-wave PAW DFT, with a dipole correction and Gaussian smearing of 0.01 eV, extrapolated to none. r²SCAN+rVV10 relaxed the slabs at a cutoff of 570 eV with the Γ point. rev-vdW-DF2, RPBE-D3, HSE06-D3 and ωB97M-V are self-consistent single points on those structures, at 510 eV (570 for ωB97M-V). D3 is the dftd3 library's, with zero damping for RPBE and Becke–Johnson damping for HSE06. The free adsorbate is in a box, at Γ. The DFT code's cutoffs are the middle of a smooth edge, and its single points have its search for lower electronic states. The slab's runs have no spin, and that with the adsorbate was tested for a magnetic state.", "slab": "The slab was cut from the bulk crystal, with two sheets of tetrahedra. Its lowest layers are held at the bulk's places, and their cut bonds are capped with H. Its top was annealed with the learned potential PET-MAD-S 1.6, and r²SCAN+rVV10 then chose among several forms. Its cell has 64 O, 32 Si and 16 H, and one adsorbate on one side, which is 0.61 per nm².", "search": "The learned potential PET-MAD with D3 and another learned potential proposed poses from 208 starts and 48 further moves. DFT took a few steps in 10 trials, and went on to relax 4. The search was for the whole molecule, and didn't look for its reactions, whose products may lie much lower. Starts were put in contact, so a barrier may lie between the gas and a structure here.", "known_errors": "Against 14 measured energies of small molecules on hydroxylated silica, r²SCAN+rVV10 failed our check. It missed them by 0.51 eV on average (95% of their mean), mostly binding too strongly, and changes between like cases by 0.30 eV (326%). The other methods' errors in the energies were 83% in rev-vdW-DF2, 78% in RPBE-D3, 101% in HSE06-D3 and 93% in ωB97M-V. All but one of those cases set a powder against the best site of a small patch of glass, which has deep hollows and strained Si. They leave out additions across a Si–O bond, by a rule made after the first results. On quartz, the one crystal, r²SCAN+rVV10's error was 5%. None of those adsorbates had F or P. In 76 adsorptions of molecules on silicon and, less often, its oxide and nitride, mostly weak ones, the mean differences from our values corrected to CCSD(T) were 8% (0.05 eV) for r²SCAN+rVV10, 10% for rev-vdW-DF2, 12% for ωB97M-V, 15% for RPBE-D3 and 17% for HSE06-D3. In 70 random cases, two searches that were at least as thorough as this one differed by over 0.05 eV in five (by up to 1.2 eV, or about 50%), and in a sixth only one of them found a minimum with the molecule whole. So a lower structure is missed in a few per cent or more. In 25 cases, 1.3 to 2 times the area moved the energy by 0.02 eV on average (1%), and 0.19 at most. In 27 cases on nine crystalline faces, a slab half as thick again moved it by 0.01 eV on average (1%) and 0.08 at most, but on rutile TiO₂(110) the thickness moved it by up to 0.3 eV (12%).", "adsorption_energy_eV": {"r²SCAN+rVV10": -0.33, "rev-vdW-DF2": -0.25, "RPBE-D3": -0.23, "HSE06-D3": -0.3, "ωB97M-V": -0.31}, "agreement": "The 5 functionals agree on the sign. They span 0.10 eV, or 30% of r²SCAN+rVV10's value.", "in_r²SCAN+rVV10": {"geometry": {"about": "A bond here is a distance within 0.4 Å of the sum of two covalent radii, or 0.3 Å with H.", "binding": "No atom of it is within bonding distance of the surface. It accepts 1 hydrogen bond.", "hydrogen_bonds_ang": [{"surface O–H···F": 2.03}], "height_of_its_lowest_F_over_the_outermost_O_ang": 0.87, "its_most_changed_bonds_free_and_adsorbed_ang": {"P–F": [[1.573, 1.597], [1.573, 1.574], [1.573, 1.573]]}, "largest_move_in_the_slab_but_for_H_ang": {"O": 0.15}, "shortest_distance_to_its_periodic_images_ang": 11.14}, "parts_of_the_energy_eV": {"straining_the_slab": 0.03, "straining_the_adsorbate": 0.01, "joining_the_two_in_those_shapes": -0.37}, "rVV10's_term_within_the_whole_eV": -0.14, "bader_charges_e": {"net_on_the_adsorbate's_atoms": -0.01, "at_its_closest_bonds_before_and_after": {"surface H (which had bonds to 1 O)": [0.62, 0.63], "adsorbate F (which had bonds to 1 P)": [-0.82, -0.83]}}, "dipole_of_the_free_adsorbate_debye": 0.85, "shift_of_the_vacuum_level_on_adsorption_eV": -0.16, "vibrations": {"about": "Harmonic and unscaled. The slab is fixed. Modes against the surface are rough, and those under 100 cm⁻¹ aren't listed.", "free_per_cm": [872, 840, 840, 476, 339, 339], "adsorbed_per_cm": [864, 838, 782, 476, 347, 344], "change_of_zero_point_energy_on_adsorption_eV": 0.02}, "other_relaxed_structures": [{"binding": "No atom of it is within bonding distance of the surface, and it has no ordinary hydrogen bond.", "energy_from_the_same_zero_eV": -0.3}], "structure": {"about": "In Å, from the slab's nearest atom, with z along the outward normal.", "cell_ang": [[12.857, 0.0, 0.0], [-2.052, 12.692, 0.0], [0.0, 0.0, 25.0]], "adsorbate": ["P 2.70 -0.57 1.72", "F 2.15 0.63 2.58", "F 3.09 0.27 0.45", "F 1.27 -1.06 1.18"], "nearest_atoms_of_the_slab": ["H 0.00 0.00 0.00", "H 0.73 -2.81 -0.34", "O 3.25 -2.58 -0.41", "O -0.57 0.67 -0.39", "O -0.15 -2.89 -0.72", "O 4.82 -0.89 -1.77", "O 2.22 -1.02 -2.19", "Si 3.55 -1.88 -1.85", "O 1.09 2.31 -1.75", "H 3.56 -3.49 -0.29", "O 3.61 2.47 -2.45"]}}, "orbital_levels_from_the_vacuum_eV": {"about": "A thin slab's edges differ from a thick crystal's, and may be those of either face. An empty level within 1.2 eV of the vacuum is left out.", "r²SCAN+rVV10": {"clean_slab_over_the_whole_zone": {"highest_filled": -8.31, "lowest_empty": -1.59}, "free_adsorbate": {"highest_filled": -8.09}, "with_the_adsorbate_on_the_mesh": {"highest_filled": -8.13, "lowest_empty": -1.43, "shares_of_those_on_the_adsorbate": [0.09, 0.06]}}, "HSE06": {"clean_slab_over_the_whole_zone": {"highest_filled": -9.17, "lowest_empty": -1.4}, "free_adsorbate": {"highest_filled": -8.87}, "with_the_adsorbate_on_the_mesh": {"highest_filled": -8.93, "lowest_empty": -1.22, "shares_of_those_on_the_adsorbate": [0.82, 0.05]}}}, "runs_below": "They are those on the slab with its adsorbate, and any that ran out of memory. The references' had like inputs, and are left out with their warnings. The first steps were stopped after six on purpose, which the DFT code can call a failure.", "run_times": ["relaxations with a learned potential, and not DFT (116 atoms): 29 s on one shared H100.", "search for poses with the learned potential PET-MAD-S 1.6.0 and D3 (116 atoms): 2,062 s on 16 vCPUs (AMD EPYC).", "r²SCAN+rVV10 first steps from several poses in the DFT code, 3 runs (116 atoms): 169 to 407 s each on 8 vCPUs (AMD EPYC, Intel Xeon).", "r²SCAN+rVV10 relaxation, 4 runs (116 atoms): 40 to 133 s each on 8 vCPUs (AMD EPYC).", "r²SCAN+rVV10 forces at displaced structures, for vibrations, in the DFT code (116 atoms): 671 s on 8 vCPUs (AMD EPYC).", "r²SCAN+rVV10 single point, 3 runs (116 atoms): 86 to 207 s each on 8 vCPUs (AMD EPYC).", "rev-vdW-DF2 and RPBE single points (116 atoms): 29 s on 8 vCPUs (AMD EPYC).", "HSE06 single point (116 atoms): 11 s on one H200.", "ωB97M-V single point (116 atoms): 35 s on one H200."]}